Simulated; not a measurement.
{"title": "Selective deposition: Ru(tmm)(CO)₃ [tricarbonyl(trimethylenemethane)ruthenium] on a layer of the inhibitor SiMe₂(tBu)(NMe₂) [(tert-butyl)(dimethylamino)dimethylsilane] on methylated amorphous SiO₂ (a model of SiOCH), with 2.8 Si–CH₃ and 1.4 OH per nm²", "layer": {"each_molecule_binds_by": "SiMe₂(tBu)(NMe₂) + H* → SiC₆H₁₅* + C₂H₇N", "molecules_in_the_full_cell": 1, "molecules_per_nm2": 0.7, "note": "The layer is taken as given here, whether or not it would form and last at a process's temperature."}, "notation": "A star marks what is bound to the surface, and an inhibitor's group is written as its formula in square brackets.", "series": [{"series": "Selective deposition: Ru(tmm)(CO)₃ [tricarbonyl(trimethylenemethane)ruthenium] on a layer of SiMe₂(tBu)(NMe₂) [(tert-butyl)(dimethylamino)dimethylsilane] on each surface", "what_changes": "the surface"}, {"series": "Selective deposition: each precursor on a layer of SiMe₂(tBu)(NMe₂) [(tert-butyl)(dimethylamino)dimethylsilane] on methylated amorphous SiO₂ (a model of SiOCH), with 2.8 Si–CH₃ and 1.4 OH per nm²", "what_changes": "the precursor"}, {"series": "Selective deposition: Ru(tmm)(CO)₃ [tricarbonyl(trimethylenemethane)ruthenium] on a layer of each inhibitor on methylated amorphous SiO₂ (a model of SiOCH), with 2.8 Si–CH₃ and 1.4 OH per nm²", "what_changes": "the inhibitor"}], "method": {"slab": "The slab was cut from a glass that the learned potential PET-MAD-S 1.6 quenched from the melt, and that r²SCAN+rVV10 relaxed to zero stress. Its lower part is held, and the cut bonds there are capped with H or OH. That potential chose which silanols to condense, and CH₃ then took the place of four of the six OH that were left. One OH lies in the open, and the other is sheltered, on a Si that also bears a CH₃. r²SCAN+rVV10 relaxed that, and found none of a learned potential's annealed forms lower. Learned potentials proposed the layer's packing. For this record DFT relaxed all but the 34 held atoms of the slab's 130 (Si₃₀C₁₀H₃₄O₅₆), in a periodic cell of 12.05 by 12.04 Å at 91° (1.45 nm²) that is 27.5 Å high.", "dft": "Plane-wave PAW DFT, with a cutoff of 540 eV (around which the plane waves fade out), the Γ point alone, Gaussian smearing of 0.01 eV and a dipole correction. Each gas is one molecule in a box, at the same cutoff. Structures were converged on r²SCAN+rVV10's own forces, to 0.05 eV/Å, or at worst 0.1, unless a doubt says otherwise, by our optimiser, in which a learned potential only chooses the next point. Each energy is then a single point with a search for lower electronic states, magnetic ones included. The values in HSE06-D3(BJ), optB88-vdW, rev-vdW-DF2 and ωB97M-V are such single points on r²SCAN+rVV10's structures, and not those methods' own minima or saddles.", "search": "The structures were proposed by the potential PET-MAD (PET-MAD-S 1.6, learned from r²SCAN without spin), with D3(BJ) added. For binding, the whole precursor was dropped on the layer from up to 32 starts, and the lowest were briefly annealed with the layer. A reaction's own start counts as bound too, unless the potential's way in to it has a hump that would hinder it. A lower start behind such a hump is noted, or listed as a reaction if it binds by over 1.8 eV. Each search's energies count from the lowest, in DFT, of a few forms of the layer alone, among them any lower one that it had itself made. These reactions were searched, unless a note says otherwise: the sort that is fastest on the clean face and up to two others, at the roomiest places that the layer leaves, and the likeliest of a few sorts of attack on the inhibitor. For each, the precursor was lowered into the layer from up to 32 starts, held with its bonds half made, and annealed. The lowest structures were climbed to saddles, or scanned along those bonds. Where the top was low, the precursor was also drawn back out by stages, to look for a higher point on its way in. DFT then converged the best path's top and its products, but didn't follow the path between them. A saddle has a negative curvature in DFT along the reacting bonds, and may have soft unstable motions besides. Where none was reached, the top is a structure that springs held, without the springs' energy, which can lie above or below the true saddle. Where the way in has a top too, the values are for the one whose free energy at 500 K is estimated to be higher, and each rate takes whichever is higher by its own method and temperature. A second learned potential also annealed some of the best structures, and its structure is used where DFT found that clearly lower. A lower pose or path, or another reaction altogether, may exist.", "states": "All of these are r²SCAN+rVV10's, unless a key names another method. An atom's number is its place in the cell, and a bonded neighbour is any atom within about 1.3 times the sum of the covalent radii, which at a saddle can be a mere contact. Energies count from the surface before the step, with any arriving gas far away. A slab's gap and edges are those of the whole thin slab at its k-points, surface states and underside included, so they aren't the material's own. The dipole is the whole cell's, and is positive where its positive end is on top. The room above a site is the mean distance to the inhibitors' nearest heavy atom from points 1.5, 3 and 4.5 Å above it, each counted up to 6 Å. Positions are those of the precursor and the atoms that hold it, with the vacuum along +z.", "rates": "Rates are by transition-state theory, from each named method's energies on r²SCAN+rVV10's structures, with a value for each temperature. The spread is the range of the methods' logarithms. rev-vdW-DF2 and optB88-vdW are close kin, so their agreement shows little. Gases are ideal, with their translation, rigid rotation, symmetry number and spin. Estimated vibrations come from a rule of ours, which turns a gas's rigid motions into soft vibrations and is fitted to calculated ones, so their prefactors are only typical ones. On 919 calculated states, most of them outside that fit, it misses the free energy's thermal part by 12% on average (about 13-fold in a rate at 280 °C), and by far more with bulky ligands, so it's shifted to match a like calculated state where there is one. For a bulky precursor that is bonded or reacting on an insulator's layer, that shift instead comes from fits of ours to how tightly its structure is held, made on about 4,000 calculated states. With each face left out in turn, they miss those states' thermal part by 5% on average (about threefold in a rate at 250 °C). They're less sure in the most crowded states, and at a top that is no saddle. Every site is taken to cover 0.2 nm², to match the calculated one, to ignore its neighbours and to trap each molecule that strikes it while it's empty. Desorption follows from that by detailed balance. “At once” marks a constant over kT/h, about 10¹³ s⁻¹, where this theory fails and no spread is given. A reaction's rate is how fast an unreacted site is converted for good, if that were its only reaction. A product can fall back until its by-product leaves, or until a further step uses it up, which is assumed to take a second. Only the time that a site spends unreacted is counted, so a rate can exceed that step's. The rate includes the wait for a molecule, so it can't exceed the collisions, and methods that all reach that limit may still differ on the barrier. Tunnelling, other conformers and a weakly bound molecule's free gliding are left out, so the spread isn't the whole error. These are single steps on an ideal face, and not rates of growth."}, "known_errors": ["This method's transition states missed our check against measurements: r²SCAN+rVV10 put 18 of 19, mostly of small molecules on silicon and metals, lower against the gas than experiments do, and was off by 0.38 eV on average (76% of their mean size, or 3.7 decades in a rate at 250 °C), and rev-vdW-DF2 by 0.30 eV (59%). A second check judged r²SCAN+rVV10's mean errors by pass marks that we fixed beforehand. Its measurements are mostly of small molecules, and its desorptions mostly of weakly bound ones, near 200 K. The 55 free-energy barriers to desorption from metals were 22% off, mostly too high, which passes, but is no better than guessing one value for all (rev-vdW-DF2 was 30% off, mostly too low, and misses). Without Au and Ag r²SCAN+rVV10's error is 32%, which would miss. The 31 on bare oxides and graphite were 18% off, which passes (rev-vdW-DF2 was 29% off, and misses). The 20 prefactors of desorption were 1.5 decades off, mostly too high, which only just passes, but is no better than guessing one value for all. The 16 free-energy barriers to a first reaction on metals were 26% off, mostly too low, which misses (rev-vdW-DF2 was 26% off, mostly too low, and misses). The 14 free-energy barriers to a layer's decomposition on metals were 51% off, mostly too high, which misses, and is no better than guessing one value for all (rev-vdW-DF2 was 50% off, and misses). The worst was four times too high, in a perfect layer that left its fragments no free site, and 3 more layers gave no value. The 10 chances that a precursor reacts at a collision were 4.2 decades off, too high in 8, which misses, and is no better than guessing one value for all (rev-vdW-DF2 was 4.0 decades off, too high in 8, and misses). About half of those references are our estimates from the dose that saturates a face, whereas the calculation is for its best site. The 12 chances that H₂ or CH₄ reacts at a collision with a metal were 1.6 decades off, too high in 12, which passes (rev-vdW-DF2 was 1.0 decades off, too high in 10, and passes). The 43 full layers' densities were 27% off, which misses. On metals the outcome was right for 42 of 43 molecules that react on heating, and 18 of 27 that leave whole, which misses. Another 5 of its slowest cases hadn't ended. No rate was checked for a precursor of Mo, Ru or Hf, on a native oxide, or for any precursor on a layer.", "The layer is one packing in a small periodic cell, on an ideal slab, and a missing molecule repeats in every cell. A real layer has a range of gaps, and boundaries and dirt, and can spread aside to make room. A co-reactant can also change it, as by hydrolysing a silane's remaining ligands. So these numbers don't say whether a real film grows. No barrier in a layer has been checked against a measurement.", "Forty cases on layers were searched again, from another seed and with twice the effort. In r²SCAN+rVV10, 76 bound states moved by 0.06 eV on average (5% of the binding), and three were lower by 0.2 to 0.9 eV. 126 reactions' tops moved by 0.15 eV (13% of their mean distance from the gas's level): 12 were lower by 0.2 to 1.3 eV, and 14 higher by 0.2 to 1.0. So the fastest rate at 250 °C moved over a hundredfold on 17 of 75 faces. Both searches share their potentials and their rules for sites, and can miss the same path.", "Outside the rates, energies are electronic ones, extrapolated to no smearing, with no zero-point, thermal or entropy terms and no spin–orbit coupling. They hold for this slab and coverage, and the slab's size wasn't varied for this case.", "These are calculated steps on ideal slabs, and no forecast of whether or where a film grows, even where the methods agree. A rule that we built on such steps called 22 of 50 published cases of selective deposition rightly (44%), where always saying “no selectivity” gets 25.", "The SiOCH slab may not be in its lowest form. "], "doubts": ["This is one patch of 1.5 nm² of one glass, whose sites differ from each other and from other patches'. It has strained small rings, and hollows about 5 Å deep. Its methyls are all on top, where a real low-k film also has them inside, and often pores."], "on_the_full_layer": {"the_layer_alone": {"room_above_the_roomiest_site_Å": 5.6, "gap_eV": {"r²SCAN+rVV10": 5.08, "HSE06-D3(BJ)": 5.9}, "band_edges_from_the_vacuum_eV": {"r²SCAN+rVV10": {"highest_filled": -6.31, "lowest_empty": -1.22}, "HSE06-D3(BJ)": {"highest_filled": -6.92, "lowest_empty": -1.02}}, "dipole_e_Å": 0.02}, "binding": {"value": {"quantity": "adsorption energy of the whole precursor, which is negative where it binds", "eV": {"r²SCAN+rVV10": -0.58, "HSE06-D3(BJ)": -0.64, "optB88-vdW": -0.77, "rev-vdW-DF2": -0.52, "ωB97M-V": -0.63}, "agreement": "The slab's 5 methods with dispersion agree on the sign, and span 0.25 eV, or 43% of r²SCAN+rVV10's value."}, "held_by": "no bond or hydrogen bond, going by distances", "shortest_distances_Å": {"its O to the face's H": 2.6}, "height_of_its_Ru_above_the_undisturbed_layer's_highest_heavy_atom_Å": -0.8, "bader_charge_of_the_bound_molecule_e": 0.0}, "reactions": [{"sort": "addition of the face's O–H to its tmm ligand and its Ru", "equation": "O–H* + Ru(tmm)(CO)₃ → O–Ru(CO)₃(tmm·H)*"}, {"sort": "loss of its CO to the gas", "equation": "Ru(tmm)(CO)₃ → Ru(tmm)(CO)₂* + CO"}], "not_searched": ["No attack on the inhibitor was searched, since none of the usual sorts suits it and this precursor."], "rates": {"celsius": [150, 250, 350], "gas_pressure_Pa": 10, "log10_collisions_with_a_site_per_second": [4.2, 4.2, 4.1], "the_whole_molecule": {"vibrations": "estimated", "entropy_of_adsorption_J_per_mol_K_at_250_C_and_1_bar": -184, "desorption": {"log10_rate_constant_per_second": {"r²SCAN+rVV10": [12.0, "at once", "at once"], "rev-vdW-DF2": [12.7, "at once", "at once"], "optB88-vdW": [9.7, 11.2, 12.2], "HSE06-D3(BJ)": [11.3, 12.5, "at once"], "ωB97M-V": [11.4, 12.6, "at once"], "spread": [3.0, null, null]}}, "log10_share_of_sites_taken_if_it_did_not_react": {"r²SCAN+rVV10": [-7.8, -8.9, -9.7], "rev-vdW-DF2": [-8.5, -9.5, -10.1], "optB88-vdW": [-5.5, -7.1, -8.1], "HSE06-D3(BJ)": [-7.0, -8.3, -9.1], "ωB97M-V": [-7.2, -8.4, -9.3], "spread": [3.0, 2.4, 2.0]}}, "reactions": [{"equation": "O–H* + Ru(tmm)(CO)₃ → O–Ru(CO)₃(tmm·H)*"}, {"equation": "Ru(tmm)(CO)₃ → Ru(tmm)(CO)₂* + CO"}]}}, "run_times": ["annealing of the layer with the learned potential PET-MAD and D3(BJ) (130 atoms): 531 s on 16 vCPUs (AMD EPYC).", "search for the precursor's poses on the layer with the learned potential PET-MAD and D3(BJ) (147 atoms): 817 s on 16 vCPUs (AMD EPYC).", "search for the precursor's reaction in the layer with the learned potential PET-MAD and D3(BJ), 2 runs (147 atoms): 3,131 to 4,149 s each on 16 vCPUs (AMD EPYC, Intel Xeon).", "r²SCAN+rVV10 relaxation of a molecule in the DFT code, with the learned potential PET-MAD choosing the steps, 2 runs (2 to 17 atoms): 14 to 42 s each on 8 vCPUs (AMD EPYC).", "r²SCAN+rVV10 single point of a molecule in the DFT code, with a search for lower electronic states, 2 runs (2 to 17 atoms): 18 to 45 s each on 8 vCPUs (AMD EPYC).", "r²SCAN+rVV10 relaxation, with the learned potential PET-MAD choosing the steps, 6 runs (130 to 147 atoms): 69 to 160 s each on 16 vCPUs (AMD EPYC, Intel Xeon).", "anneals by molecular dynamics, and relaxations with a learned potential, and not DFT, 4 runs (147 atoms): 143 to 189 s each on one shared H100.", "r²SCAN+rVV10 single point, with a search for lower electronic states, 6 runs (130 to 147 atoms): 76 to 169 s each on 16 vCPUs (AMD EPYC, Intel Xeon).", "r²SCAN+rVV10 search for a saddle in the DFT code, with the learned potential PET-MAD choosing the steps (147 atoms): 207 s on 16 vCPUs (Intel Xeon).", "r²SCAN+rVV10 held relaxation, with the learned potential PET-MAD choosing the steps (147 atoms): 91 s on 16 vCPUs (AMD EPYC).", "rev-vdW-DF2 single point, with a search for lower electronic states (130 atoms): 247 s on 16 vCPUs (Intel Xeon).", "optB88-vdW single point, with a search for lower electronic states (130 atoms): 37 s on 16 vCPUs (AMD EPYC).", "HSE06-D3(BJ) single point, with a search for lower electronic states (130 atoms): 533 s on 16 vCPUs (Intel Xeon).", "ωB97M-V single point, with a search for lower electronic states (130 atoms): 1,536 s on 16 vCPUs (Intel Xeon).", "rev-vdW-DF2 single point of a molecule in the DFT code, with a search for lower electronic states, 2 runs (2 to 17 atoms): 12 to 36 s each on 8 vCPUs (AMD EPYC).", "optB88-vdW single point of a molecule in the DFT code, with a search for lower electronic states, 2 runs (2 to 17 atoms): 10 to 38 s each on 8 vCPUs (AMD EPYC).", "HSE06-D3(BJ) single point of a molecule in the DFT code, with a search for lower electronic states (17 atoms): 16 s on one H200.", "ωB97M-V single point of a molecule in the DFT code, with a search for lower electronic states (17 atoms): 24 s on one H200.", "HSE06-D3(BJ) single point of a molecule in the DFT code, with a search for lower electronic states (2 atoms): 11 s on 8 vCPUs (AMD EPYC).", "ωB97M-V single point of a molecule in the DFT code, with a search for lower electronic states (2 atoms): 28 s on 8 vCPUs (AMD EPYC).", "rev-vdW-DF2 single points on 5 structures in the DFT code, with a search for lower electronic states (147 atoms): 338 s on 16 vCPUs (AMD EPYC).", "optB88-vdW single points on 5 structures in the DFT code, with a search for lower electronic states (147 atoms): 209 s on 16 vCPUs (AMD EPYC).", "HSE06-D3(BJ) single points on 5 structures in the DFT code, with a search for lower electronic states (147 atoms): 1,060 s on 16 vCPUs (AMD EPYC).", "ωB97M-V single points on 5 structures in the DFT code, with a search for lower electronic states (147 atoms): 5,188 s on 16 vCPUs (AMD EPYC)."]}